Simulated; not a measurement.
{"formula": "ScNbH4", "space_group": "P4/mmm", "property": "magnetic ground state among collinear orders", "method": {"name": "r²SCAN", "program": "dft", "known_error": "On metals with no moment on V to Ni or in an f shell in our tests, it told rightly whether a magnet has a net moment or is an antiferromagnet in 4 of 7, gave moments to 7 of 18 that have no magnetic order, and made weak magnets' moments several times too large. Its competing phases and elements may have used any of our builds. Put on one zero, their energies agreed within 0.13 meV per atom in nine of ten, but about one magnetic run in fifty ended in another state."}, "notes": ["The moments are spins alone, and a site's is that within a sphere whose radius is about 0.4 of its atom's shortest bond."], "caution": "Some of these results are doubtful; see the notes after them.", "values": {"magnetic_order": "antiferromagnetic", "kind_of_order_is_decided_in_this_method": false, "net_moment_μB_per_formula_unit": 0.0, "site_moments_μB": {"Nb": [0.19, -0.19]}}, "structure": {"cell": {"a": 3.331, "c": 4.498}, "sites": [["Sc", "1a", 0, 0, 0], ["Nb", "1d", 0.5, 0.5, 0.5], ["H", "4i", 0, 0.5, 0.2659]], "relaxed_in": "r²SCAN", "starting_structure": "a calculated one, made by putting other elements into a structure from the Materials Project or the Crystallography Open Database and relaxing it with the learned potential PET-OMat"}, "ground_state": {"method": "r²SCAN", "program": "dft", "energy_above_hull_meV_per_atom": 18}, "notes_on_the_results": {"notes": ["The magnetic order is undecided, since the lowest states are too close to rank with confidence. The values are for one of them. Spins are parallel out to 3.33 Å, and opposed in all of the Nb–Nb pairs at 4.50 Å and in none at 4.71 Å. The spins form alternating (001) layers, 4.5 Å apart. Only some starts reach its moments, and DFT often gives such a metal moments that the real one lacks, so this one's may not be real.", "This is the lowest state found from eight collinear starts. With the two compared states relaxed and with the full k-points, this state lies 2.5 meV per Nb below the state without moments."]}}